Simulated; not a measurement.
{"formula": "Hf4NbIn3", "space_group": "P4/mmm", "property": "Bader charges", "method": {"name": "r²SCAN, with Bader's analysis of the density", "program": "our DFT code", "known_error": "In our tests on over 100 crystals, our DFT code's and VASP's mean charges of an element differed by 0.01 e in the median, and by about 0.3 e at most, in perchlorates, where our DFT code's match a calculation with all the electrons."}, "notes": ["Sites are numbered by element in the order of the structure's list, and are given only where an element's atoms differ by 0.05 e or more.", "A Bader charge is not an oxidation state: in a salt it's usually smaller, and in an alloy it also counts how the atoms share the space.", "Our own script averages the atoms' charges, and gives any maximum of the density on a bond between two like atoms of a non-metal or metalloid to those atoms.", "Electrons between the atoms, as in an electride, count as an atom's unless the density has a maximum there.", "The values leave out spin–orbit coupling."], "values": {"mean_charges_e": {"Hf": 0.8, "Nb": -0.54, "In": -0.89}, "charges_of_unlike_sites_e": {"Hf1": 0.74, "Hf2": 0.86}, "mean_basin_volumes_Å3": {"Hf": 18.5, "Nb": 20.4, "In": 25.3}}, "structure": {"cell": {"a": 3.396, "c": 14.752}, "sites": [["Hf", "2g", 0, 0, 0.1077], ["Hf", "2g", 0, 0, 0.3677], ["Nb", "1c", 0.5, 0.5, 0], ["In", "1d", 0.5, 0.5, 0.5], ["In", "2h", 0.5, 0.5, 0.2371]], "relaxed_in": "r²SCAN", "starting_structure": "a calculated one from the Alexandria database"}, "ground_state": {"method": "r²SCAN", "program": "our DFT code", "energy_above_hull_meV_per_atom": 69, "magnetic_order": "none"}, "run_times": {"this_property": ["Our DFT code, r²SCAN single point with Bader charges (8 atoms, 512 k-points): 45 s on 4 vCPUs (Intel Xeon)."]}}